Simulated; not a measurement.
{"material": "amorphous SiO₂/largely crystalline HfO₂ with an oxide layer of 75% V and 25% Lu", "family": "dipole layers between amorphous silica and largely crystalline hafnia", "design": {"dopant": "Lu", "codopant": "V", "share": 75}, "added_cations_1e14_per_cm2": {"Lu": 1.81, "V": 5.44}, "method": "Learned potentials made this structure. NEP89 quenched the two films, and PET-MAD relaxed them, and then, with every mass set to 25 u, melted the middle of the stack at 5000 K, held it at 3200 K for 4.5 ps, cooled it to 1400 K in 9 ps and then to 100 K, and relaxed it. r²SCAN at 500 eV (PAW, Γ point, dipole correction) then relaxed it for up to 12 steps, towards 0.12 eV/Å. Atoms tagged 0 stayed where the potentials put them, and those tagged 2 moved as one body. The undoped stacks' and crystalline oxides' values were calculated beforehand in the DFT code, with the same PAW files. A threshold shift is the vacuum step of a blank, which is the same stack with a layer of HfO₂, less this stack's.", "check_against_measurements": "This method missed its check: for six elements, differences between mean shifts were 0.32 V off, where 0.25 was allowed and predicting no change gives 0.44. That supports a large change's direction, and not its size. The other quantities are unchecked. No measured shift was compared for Lu. No measured shift was compared for V.", "limits": "There is no silicon channel, gate metal or fixed charge, and the layer was put at the interface by hand. The potentials have no explicit long-range electrostatics. PET-MAD's energies favour large dipoles more than r²SCAN's do, so it probably exaggerates differences between layers. The slab's free faces can set its gap. The melt's height is fixed by an assumed volume for each oxide, which the added thickness mostly repeats.", "note": "This is one small glass. Its step scatters from glass to glass by 0.6 to 1.2 V, depending on the layer, so only the mean of many is a prediction. A state's shares are as the DFT code divides it among the atoms, and another division would give other shares.", "zero_of_the_shifts": "The blank only adds HfO₂ to HfO₂, which should shift nothing, yet its vacuum step lies 0.26 ± 0.05 V from that of the stack with no layer, for an unknown cause. So the zero of these shifts is unsure by about that much, and those from the blank were mostly more negative than the measured ones. This layer's mean shift is negative from the blank and positive from the stack with no layer, so the calculation doesn't show which way it moves a threshold.", "threshold_shift_of_all_cells_V": {"mean": -0.112, "standard_error": 0.066, "cells": 127, "mean_from_the_stack_with_no_layer": 0.15}, "r2SCAN": {"vacuum_step_hafnia_less_silica_eV": -2.373, "slab_gap_eV": 2.199, "highest_filled_state_shares": {"O": 0.9, "Si": 0.04, "Hf": 0.0, "V": 0.01, "Lu": 0.05}, "lowest_empty_state_shares": {"O": 0.25, "Si": 0.0, "Hf": 0.01, "V": 0.73, "Lu": 0.01}, "threshold_shift_V": 0.88, "largest_force_left_eV_per_angstrom": 0.409, "dopants": {"Lu": {"effective_coordination_number": 5.22, "oxygen_bond_angstrom": 2.202, "share_of_its_oxygens_on_Si": 0.25, "share_of_its_oxygens_on_Hf": 0.42}, "V": {"effective_coordination_number": 3.82, "oxygen_bond_angstrom": 1.708, "share_of_its_oxygens_on_Si": 0.23, "share_of_its_oxygens_on_Hf": 0.45}}, "Si_O_Si_bridges": 43, "oxygens_on_one_Si": 10, "O_O_bonds": 0}, "HSE06_on_that_structure": {"vacuum_step_hafnia_less_silica_eV": -2.579, "slab_gap_eV": 3.5}, "structure_from_the_learned_potentials": {"cell_angstrom": [10.5, 10.5, 30.0], "elements": "O Si Si O O Si Si O O Si O O Si O O O O O Si O O O O O O O O O Si O O Si O O O Si Si O O O Si O O O Si O O Si O O Si Si Si O Si O O O O Si O O Si Si Si O Si Si O O O O Hf Hf O Hf Hf O O O Hf Hf O O O O O O O O O O Hf O O O Hf Hf Hf O O O O O O Hf O Hf O O O O O O O O O Hf Hf Hf O O O Hf O O O Hf O O Hf Hf Hf O O Hf O O Hf O O Hf O Hf O V V O O O V O O O V V O O O O O Lu V O O O Lu O O O", "tags": "10001011111010010011000010101010111011110000100001011100011010100010011012111211221212221212222112122111222112121122222121111112121121222211112211111111111111111111111111", "positions_angstrom": [[10.479, 0.216, 9.953], [2.773, 7.508, 6.196], [5.548, 6.995, 7.0], [3.584, 1.217, 7.941], [2.332, 1.522, 10.202], [3.217, 6.475, 8.706], [0.049, 4.917, 10.643], [6.346, 4.208, 17.238], [4.507, 10.346, 10.069], [5.498, 8.816, 13.306], [8.397, 2.423, 9.328], [2.497, 7.604, 7.795], [2.008, 8.025, 16.298], [8.548, 8.969, 6.038], [0.393, 4.509, 6.774], [1.788, 10.02, 11.712], [6.854, 7.806, 7.512], [10.115, 5.268, 9.137], [3.763, 1.197, 9.527], [4.17, 7.942, 13.17], [9.142, 8.653, 8.608], [6.147, 5.694, 6.238], [2.276, 0.732, 5.808], [8.913, 0.657, 7.575], [1.598, 4.491, 10.868], [10.33, 0.14, 5.43], [0.423, 1.668, 12.179], [8.212, 4.478, 7.482], [1.096, 0.838, 11.021], [4.796, 1.503, 5.658], [10.292, 2.21, 15.422], [2.027, 4.667, 6.728], [2.945, 6.669, 10.284], [5.112, 10.189, 14.131], [4.887, 2.285, 9.876], [0.05, 9.358, 9.028], [5.428, 3.776, 9.732], [2.928, 0.879, 16.327], [6.112, 9.187, 11.846], [1.627, 7.688, 12.681], [6.69, 4.342, 6.939], [7.545, 0.778, 5.314], [4.416, 7.71, 6.043], [2.776, 3.269, 6.318], [5.915, 10.497, 10.895], [5.593, 3.934, 8.081], [2.401, 5.958, 5.76], [9.656, 5.201, 7.59], [9.346, 6.672, 6.979], [5.64, 1.18, 12.04], [8.824, 0.057, 6.043], [2.988, 5.293, 11.176], [0.996, 8.644, 11.556], [0.868, 8.291, 9.964], [1.202, 10.078, 6.136], [2.55, 5.073, 8.216], [4.798, 6.534, 8.36], [10.339, 6.189, 11.629], [4.305, 4.609, 10.547], [6.364, 1.635, 6.071], [6.817, 3.985, 10.534], [6.475, 1.238, 7.654], [8.144, 3.052, 10.814], [3.366, 1.736, 6.425], [7.773, 1.135, 8.637], [0.888, 9.844, 7.726], [2.874, 7.06, 13.491], [8.456, 7.984, 7.304], [6.737, 3.186, 5.826], [3.111, 5.609, 12.766], [7.166, 0.2, 9.868], [1.851, 8.677, 5.542], [3.041, 3.944, 19.065], [4.583, 2.149, 24.26], [8.477, 5.591, 18.846], [8.228, 1.429, 20.84], [3.132, 9.173, 19.096], [2.832, 1.001, 24.684], [7.602, 0.807, 19.002], [7.81, 6.884, 12.253], [2.83, 10.067, 23.156], [6.335, 10.065, 23.155], [9.462, 3.903, 11.188], [4.582, 3.402, 22.678], [0.806, 7.615, 17.3], [6.335, 8.692, 24.625], [9.833, 8.691, 24.636], [8.094, 8.654, 22.673], [7.964, 6.063, 16.048], [2.83, 6.253, 24.685], [1.267, 10.062, 19.044], [4.583, 0.678, 22.869], [9.83, 4.812, 23.161], [8.082, 5.93, 22.865], [6.334, 1.0, 24.683], [2.61, 2.361, 20.35], [7.002, 8.061, 16.163], [4.582, 7.4, 24.257], [1.124, 6.25, 20.651], [1.074, 8.654, 22.673], [8.085, 3.404, 22.676], [9.745, 7.345, 14.325], [7.881, 8.35, 19.512], [6.314, 0.348, 21.102], [1.082, 0.681, 22.868], [2.829, 4.813, 23.163], [4.581, 5.927, 22.87], [1.05, 0.989, 20.426], [6.398, 5.949, 21.005], [6.334, 3.442, 24.631], [5.022, 2.855, 19.542], [8.085, 0.681, 22.865], [4.224, 5.491, 18.958], [10.058, 2.414, 20.696], [1.081, 3.403, 22.681], [2.828, 8.693, 24.625], [6.332, 6.252, 24.684], [8.085, 2.148, 24.258], [6.332, 4.814, 23.16], [6.367, 9.628, 19.128], [4.584, 8.652, 22.673], [4.501, 0.212, 19.122], [2.569, 7.566, 20.206], [4.383, 1.357, 20.741], [4.96, 8.289, 19.766], [2.829, 10.429, 21.07], [9.748, 5.157, 21.051], [8.084, 7.4, 24.256], [1.104, 4.877, 19.175], [9.828, 3.44, 24.634], [6.63, 2.541, 18.299], [9.739, 3.826, 19.319], [1.079, 7.401, 24.257], [2.897, 5.126, 21.107], [9.829, 6.248, 24.685], [9.833, 10.062, 23.158], [9.832, 0.997, 24.686], [1.08, 5.928, 22.869], [4.484, 6.5, 20.562], [3.224, 8.558, 17.212], [3.223, 3.4, 17.178], [8.264, 6.693, 20.606], [2.832, 3.442, 24.636], [1.082, 2.147, 24.263], [6.227, 6.88, 17.653], [9.314, 7.22, 12.559], [10.069, 1.885, 17.052], [0.639, 2.373, 18.395], [9.328, 10.018, 14.336], [5.432, 1.656, 16.962], [7.283, 5.586, 17.466], [10.175, 7.55, 20.253], [4.444, 2.38, 14.483], [6.325, 9.534, 17.195], [3.933, 2.102, 16.232], [10.004, 8.812, 15.214], [8.905, 8.541, 16.578], [7.129, 1.552, 14.402], [1.201, 9.18, 15.365], [2.563, 7.019, 15.096], [8.059, 2.03, 12.004], [9.367, 1.536, 13.519], [5.635, 1.312, 13.776], [8.75, 2.966, 17.612], [9.752, 10.48, 20.987], [6.521, 8.075, 14.292], [10.002, 8.86, 18.541], [7.766, 3.192, 19.956], [9.761, 0.289, 17.306], [9.87, 8.773, 11.96]]}, "structure_after_r2SCAN": {"cell_angstrom": [10.5, 10.5, 30.0], "elements": "O Si Si O O Si Si O O Si O O Si O O O O O Si O O O O O O O O O Si O O Si O O O Si Si O O O Si O O O Si O O Si O O Si Si Si O Si O O O O Si O O Si Si Si O Si Si O O O O Hf Hf O Hf Hf O O O Hf Hf O O O O O O O O O O Hf O O O Hf Hf Hf O O O O O O Hf O Hf O O O O O O O O O Hf Hf Hf O O O Hf O O O Hf O O Hf Hf Hf O O Hf O O Hf O O Hf O Hf O V V O O O V O O O V V O O O O O Lu V O O O Lu O O O", "tags": "10001011111010010011000010101010111011110000100001011100011010100010011012111211221212221212222112122111222112121122222121111112121121222211112211111111111111111111111111", "positions_angstrom": [[10.504, 0.221, 9.941], [2.773, 7.508, 6.196], [5.548, 6.995, 7.0], [3.584, 1.217, 7.941], [2.428, 1.452, 10.237], [3.217, 6.475, 8.706], [0.008, 4.906, 10.644], [6.678, 3.408, 16.877], [4.53, 10.218, 9.951], [5.532, 8.448, 13.158], [8.339, 2.402, 9.401], [2.497, 7.604, 7.795], [1.918, 7.537, 16.172], [8.548, 8.969, 6.038], [0.393, 4.509, 6.774], [1.725, 10.034, 11.798], [6.854, 7.806, 7.512], [10.115, 5.268, 9.137], [3.831, 1.128, 9.51], [4.102, 7.743, 13.144], [9.142, 8.653, 8.608], [6.147, 5.694, 6.238], [2.276, 0.732, 5.808], [8.913, 0.657, 7.575], [1.526, 4.37, 10.771], [10.33, 0.14, 5.43], [0.414, 1.775, 12.048], [8.212, 4.478, 7.482], [1.127, 0.835, 10.997], [4.796, 1.503, 5.658], [10.658, 2.089, 15.295], [2.027, 4.667, 6.728], [2.919, 6.595, 10.284], [5.411, 9.818, 14.074], [5.003, 2.17, 9.886], [0.05, 9.358, 9.028], [5.409, 3.71, 9.7], [2.924, 0.349, 15.996], [6.033, 8.874, 11.659], [1.617, 7.633, 12.648], [6.69, 4.342, 6.939], [7.545, 0.778, 5.314], [4.416, 7.71, 6.043], [2.776, 3.269, 6.318], [5.936, 10.254, 10.783], [5.593, 3.934, 8.081], [2.401, 5.958, 5.76], [9.656, 5.201, 7.59], [9.346, 6.672, 6.979], [5.749, 0.859, 12.001], [8.824, 0.057, 6.043], [2.912, 5.157, 11.074], [0.993, 8.632, 11.564], [0.892, 8.308, 9.967], [1.202, 10.078, 6.136], [2.55, 5.073, 8.216], [4.798, 6.534, 8.36], [10.404, 6.129, 11.715], [4.208, 4.465, 10.448], [6.364, 1.635, 6.071], [6.759, 4.048, 10.524], [6.475, 1.238, 7.654], [8.056, 3.111, 10.843], [3.366, 1.736, 6.425], [7.773, 1.135, 8.637], [0.888, 9.844, 7.726], [2.805, 6.84, 13.394], [8.456, 7.984, 7.304], [6.737, 3.186, 5.826], [3.024, 5.409, 12.665], [7.205, 0.088, 9.812], [1.851, 8.677, 5.542], [3.078, 3.254, 18.898], [4.718, 1.403, 24.051], [8.606, 4.85, 18.624], [8.333, 0.616, 20.562], [3.214, 8.485, 18.963], [2.967, 0.255, 24.475], [7.745, -0.018, 18.683], [7.877, 6.87, 11.849], [2.965, 9.321, 22.948], [6.47, 9.319, 22.946], [9.376, 3.953, 11.198], [4.717, 2.656, 22.47], [0.742, 7.113, 17.18], [6.47, 7.946, 24.416], [9.968, 7.946, 24.428], [8.228, 7.908, 22.465], [8.381, 5.336, 15.731], [2.965, 5.508, 24.477], [1.378, 9.466, 18.925], [4.718, -0.068, 22.66], [9.965, 4.066, 22.952], [8.217, 5.184, 22.657], [6.468, 0.254, 24.474], [2.787, 1.636, 20.161], [7.376, 7.283, 15.689], [4.717, 6.654, 24.048], [1.224, 5.593, 20.49], [1.209, 7.908, 22.465], [8.22, 2.658, 22.468], [9.272, 7.495, 14.312], [7.931, 7.616, 19.286], [6.464, -0.338, 20.904], [1.216, -0.065, 22.659], [2.964, 4.067, 22.955], [4.716, 5.181, 22.662], [1.231, 0.296, 20.357], [6.52, 5.213, 20.818], [6.469, 2.696, 24.422], [5.238, 2.087, 19.327], [8.219, -0.065, 22.656], [4.379, 4.721, 18.773], [10.195, 1.654, 20.456], [1.216, 2.657, 22.472], [2.963, 7.947, 24.416], [6.467, 5.506, 24.475], [8.219, 1.402, 24.05], [6.467, 4.068, 22.952], [6.421, 8.826, 18.63], [4.718, 7.906, 22.465], [4.642, -0.544, 18.915], [2.701, 6.865, 20.076], [4.592, 0.628, 20.512], [5.073, 7.503, 19.425], [3.0, 9.699, 20.893], [9.87, 4.434, 20.857], [8.219, 6.654, 24.048], [1.216, 4.277, 18.988], [9.963, 2.694, 24.426], [6.787, 1.798, 18.036], [9.886, 3.129, 19.152], [1.214, 6.655, 24.049], [3.001, 4.403, 20.904], [9.964, 5.502, 24.477], [9.968, 9.316, 22.95], [9.967, 0.251, 24.477], [1.215, 5.182, 22.661], [4.612, 5.772, 20.336], [3.164, 8.013, 17.07], [3.388, 2.77, 17.018], [8.358, 5.98, 20.357], [2.967, 2.697, 24.427], [1.216, 1.401, 24.054], [6.501, 6.061, 17.199], [9.269, 7.2, 12.495], [10.461, 1.412, 16.802], [0.944, 1.895, 18.168], [9.533, 10.116, 14.263], [5.489, 0.879, 16.812], [7.59, 4.821, 17.101], [10.256, 6.852, 20.072], [4.608, 1.981, 14.406], [6.266, 8.54, 16.764], [4.039, 1.48, 16.064], [9.993, 8.922, 15.276], [8.856, 8.339, 16.581], [7.316, 1.241, 14.416], [1.211, 8.741, 15.22], [2.446, 6.571, 14.958], [7.925, 2.184, 12.111], [9.421, 1.647, 13.455], [5.845, 0.96, 13.727], [9.012, 2.216, 17.439], [9.88, 9.707, 20.756], [6.525, 7.484, 13.975], [10.038, 8.338, 18.496], [7.914, 2.391, 19.723], [10.303, -0.277, 16.824], [9.864, 8.745, 11.938]]}, "run_times": ["melt and quench of 2 cells with the learned potential PET-MAD, 64 runs (170 atoms): 2,165 to 5,495 s each on 4 vCPUs (AMD EPYC, Intel Xeon).", "r²SCAN relaxation, 128 runs (170 atoms): 115 to 897 s each on 16 vCPUs (AMD EPYC, Intel Xeon).", "HSE06 single point, 4 runs (170 atoms): 672 to 1,406 s each on 16 vCPUs (AMD EPYC, Intel Xeon)."]}